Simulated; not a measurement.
{"formula": "Mg2CrV3O11", "space_group": "P-1", "property": "orbital make-up of the electronic states", "method": {"name": "r²SCAN+U (U = 1 eV on Cr and 1 eV on V), with Löwdin's projections of the states", "program": "our DFT code", "known_error": "In our tests on eleven compounds of Cr to Ni, VASP's U, which acts on other orbitals than our DFT code's, gave the d states 1 to 9 points more of the valence edge, in one made the lowest empty state another band's, and moved the d states' centre up by up to 0.4 eV and the anion's p down by up to 0.6 in the five where those were compared, while another choice of orbitals often changes a share by 10 to 60% of itself."}, "notes": ["Our DFT code projects the states on free atoms' orbitals, made orthogonal by Löwdin's method, and our own script averages over energy, so counts and shares are approximate.", "A shell's centre is the mean energy of the middle 80% of its filled states, over all its element's atoms, and its marks are the means around their 10% and 90% points. Its count includes its share of the bonds, so a formally empty shell has one too.", "What a shell has below the lowest energy that is counted, as in the 2s bands of N, O and F, is left out, so its count can be short.", "Energies are from the valence-band top, and states are counted down to −12 eV. A shell may have gaps between its marks, so its centre is a mean and needn't be a level. Weight in a distant band can pull a mark far out, and the centre too.", "The U lowers the filled states of the shell that it acts on and raises the empty ones, so these figures depend on its size.", "The shares of the highest filled and the lowest empty state are means over any states that are degenerate with them. Those within 0.3 eV can differ, since a flatter band nearby can outweigh that state.", "The rest of the states lies in shells that aren't named, such as most elements' outer s, or in no orbital, as between the atoms. Most metals' empty p shells aren't projected on, so their neighbours' counts and shares take in part of that weight.", "The remaining notes are on the crystal's structure and ground state.", "In our tests on oxides, the gap in r²SCAN with a U missed measured ones by 0.5 eV on average, and was about as often too wide as too narrow.", "r²SCAN+U can choose the wrong magnetic order, or give one to a crystal that really has none."], "structure": {"cell": {"a": 6.404, "b": 6.803, "c": 10.067, "alpha": 97.47, "beta": 103.43, "gamma": 101.78}, "sites": [["Mg", "2i", 0.1835, 0.3803, 0.3394], ["Mg", "2i", 0.2302, 0.9924, 0.728], ["Cr", "2i", 0.3084, 0.3246, 0.9911], ["V", "2i", 0.2596, 0.8292, 0.0353], ["V", "2i", 0.3087, 0.9276, 0.3804], ["V", "2i", 0.3269, 0.5141, 0.7144], ["O", "2i", 0.0016, 0.2798, 0.9804], ["O", "2i", 0.1155, 0.0655, 0.3366], ["O", "2i", 0.1567, 0.6817, 0.7235], ["O", "2i", 0.197, 0.6827, 0.3461], ["O", "2i", 0.2572, 0.2982, 0.7873], ["O", "2i", 0.2805, 0.0287, 0.9441], ["O", "2i", 0.3074, 0.4338, 0.5496], ["O", "2i", 0.3724, 0.9867, 0.568], ["O", "2i", 0.3745, 0.6222, 0.9911], ["O", "2i", 0.3896, 0.3705, 0.2045], ["O", "2i", 0.3926, 0.9352, 0.2025]], "relaxed_in": "r²SCAN+U (U = 1 eV on Cr and 1 eV on V)", "starting_structure": "a calculated one from the Open Quantum Materials Database"}, "values": {"filled_shells": {"Cr 3d": {"electrons_per_atom": 4.0, "centre_eV": -2.1, "lower_mark_eV": -5.1, "upper_mark_eV": -0.1}, "V 3d": {"electrons_per_atom": 2.9, "centre_eV": -3.8, "lower_mark_eV": -5.2, "upper_mark_eV": -2.0}, "O 2p": {"electrons_per_atom": 4.9, "centre_eV": -2.89, "lower_mark_eV": -4.9, "upper_mark_eV": -1.1}}, "shares_within_0.3_eV_of_the_valence_band_top_percent": {"Cr 3d": 53, "O 2p": 39, "V 3d": 4, "the rest": 3}, "shares_within_0.3_eV_of_the_conduction_band_bottom_percent": {"V 3d": 67, "O 2p": 19, "Cr 3d": 9, "the rest": 5}, "shares_of_the_highest_filled_state_percent": {"Cr 3d": 51, "O 2p": 41, "V 3d": 5, "the rest": 3}, "shares_of_the_lowest_empty_state_percent": {"V 3d": 63, "O 2p": 18, "Cr 3d": 16, "the rest": 4}}, "ground_state": {"method": "r²SCAN+U", "program": "our DFT code", "energy_above_hull_meV_per_atom": 3, "magnetic_order": "antiferromagnetic"}, "run_times": {"this_property": ["Our DFT code, r²SCAN+U single point with density of states (68 atoms, 36 k-points, 270-point k-mesh for the density of states, spin-polarised): 16 min on 16 vCPUs (AMD EPYC)."]}}